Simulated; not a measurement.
{"formula": "C11H9ClN2O4", "space_group": "P-1", "property": "orbital make-up of the electronic states", "method": {"name": "r²SCAN+rVV10, with Löwdin's projections of the states", "program": "our DFT code", "known_error": "In our tests on 61 crystals, our DFT code and VASP agreed within 0.05 eV on a centre and 1 point on a share nine times in ten, but another choice of orbitals often changes a share by 10 to 60% of itself, and typically moves a centre by 0.1 eV, or by 0.3 for an early metal's d and 0.7 for a metal's p."}, "notes": ["Our DFT code projects the states on free atoms' orbitals, made orthogonal by Löwdin's method, and our own script averages over energy, so counts and shares are approximate.", "A shell's centre is the mean energy of the middle 80% of its filled states, over all its element's atoms, and its marks are the means around their 10% and 90% points. Its count includes its share of the bonds, so a formally empty shell has one too.", "Energies are from the valence-band top, and states are counted down to −12 eV. A shell may have gaps between its marks, so its centre is a mean and needn't be a level. Weight in a distant band can pull a mark far out, and the centre too.", "The shares of the highest filled and the lowest empty state are means over any states that are degenerate with them. Those within 0.3 eV can differ, since a flatter band nearby can outweigh that state.", "The rest of the states lies in shells that aren't named, such as most elements' outer s, or in no orbital, as between the atoms."], "caution": "Some of these results are doubtful; see the notes after them.", "values": {"filled_shells": {"C 2p": {"electrons_per_atom": 2.7, "centre_eV": -5.74, "lower_mark_eV": -9.9, "upper_mark_eV": -1.9}, "H 1s": {"electrons_per_atom": 0.6, "centre_eV": -6.22, "lower_mark_eV": -9.8, "upper_mark_eV": -3.7}, "O 2p": {"electrons_per_atom": 4.3, "centre_eV": -4.69, "lower_mark_eV": -9.3, "upper_mark_eV": -2.2}, "N 2p": {"electrons_per_atom": 2.0, "centre_eV": -8.44, "lower_mark_eV": -10.2, "upper_mark_eV": -5.0}, "Cl 3p": {"electrons_per_atom": 5.0, "centre_eV": -4.02, "lower_mark_eV": -7.3, "upper_mark_eV": -2.2}}, "shares_within_0.3_eV_of_the_valence_band_top_percent": {"C 2p": 61, "O 2p": 26, "N 2p": 8, "H 1s": 3, "the rest": 1}, "shares_within_0.3_eV_of_the_conduction_band_bottom_percent": {"O 2p": 46, "N 2p": 31, "C 2p": 17, "Cl 3p": 1, "H 1s": 1, "the rest": 3}, "shares_of_the_highest_filled_state_percent": {"C 2p": 61, "O 2p": 25, "N 2p": 9, "H 1s": 3, "the rest": 1}, "shares_of_the_lowest_empty_state_percent": {"O 2p": 44, "N 2p": 31, "C 2p": 19, "Cl 3p": 1, "H 1s": 1, "the rest": 3}}, "structure": {"cell": {"a": 7.49, "b": 7.184, "c": 11.179, "alpha": 107.3, "beta": 98.57, "gamma": 104.9}, "sites": [["C", "2i", 0.035, 0.3974, 0.1834], ["C", "2i", 0.0353, 0.2064, 0.9541], ["C", "2i", 0.078, 0.0679, 0.7335], ["C", "2i", 0.1172, 0.0126, 0.317], ["C", "2i", 0.12, 0.3232, 0.0889], ["C", "2i", 0.1363, 0.5215, 0.3126], ["C", "2i", 0.1501, 0.1683, 0.8656], ["C", "2i", 0.1625, 0.8701, 0.1011], ["C", "2i", 0.17, 0.62, 0.822], ["C", "2i", 0.2335, 0.9798, 0.2321], ["C", "2i", 0.3403, 0.5854, 0.3778], ["H", "2i", 0.1758, 0.1001, 0.4189], ["H", "2i", 0.1743, 0.0477, 0.6711], ["H", "2i", 0.232, 0.5634, 0.8932], ["H", "2i", 0.2629, 0.851, 0.0422], ["H", "2i", 0.2604, 0.777, 0.8414], ["H", "2i", 0.2728, 0.3622, 0.1192], ["H", "2i", 0.3542, 0.5561, 0.4686], ["H", "2i", 0.4153, 0.5018, 0.3169], ["H", "2i", 0.4087, 0.7501, 0.401], ["O", "2i", 0.0462, 0.7043, 0.4892], ["O", "2i", 0.1738, 0.4942, 0.6964], ["O", "2i", 0.4254, 0.1835, 0.9975], ["O", "2i", 0.4521, 0.3336, 0.8562], ["N", "2i", 0.0182, 0.5863, 0.3787], ["N", "2i", 0.3568, 0.2348, 0.9104], ["Cl", "2i", 0.4782, 0.0879, 0.2939]], "relaxed_in": "r²SCAN+rVV10", "starting_structure": "a measured one from the Crystallography Open Database"}, "ground_state": {"method": "r²SCAN+rVV10", "program": "our DFT code", "energy_above_hull_meV_per_atom": 510, "magnetic_order": "none"}, "notes_on_the_results": {"notes": ["What a shell has below the lowest energy that is counted, as in the 2s bands of N, O and F, is left out, so its count can be short. That limit may run through a band here, so the marks and centres of N 2p may depend on it.", "The remaining notes are on the crystal's structure and ground state.", "Its volume ends 7% smaller and its cell's b ends 7% shorter than in the measured structure from which it began. The calculation leaves out thermal and zero-point expansion.", "In our tests on crystals of molecules, so narrow a gap in r²SCAN+rVV10 was typically 25 to 40% narrower than HSE06's, which may itself be too narrow."]}, "run_times": {"this_property": ["Our DFT code, r²SCAN+rVV10 single point with density of states (54 atoms, 48 k-points, 432-point k-mesh for the density of states): 2.7 min on 16 vCPUs (AMD EPYC)."]}}